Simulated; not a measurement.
{"formula": "BaCu2GeS4", "space_group": "P3_121", "property": "a calculation that gave no result", "of": "the paramagnet's gap, local moments and mass enhancement, from its d electrons' repulsion", "method": {"name": "DFT+DMFT, starting from the crystal as relaxed in r²SCAN", "program": "Quantum ESPRESSO 7.5", "settings": {"double_counting": "fixed", "bands": "pbesol", "kelvin": 600, "anion_u": true}, "in_general": "Dynamical mean-field theory solves open d shells' density–density repulsion by quantum Monte Carlo, without magnetic order, spin–orbit coupling or correlations between atoms. It starts from DFT, with a fixed U lowering anions' p levels. U is from linear response (±0.5 eV), and J 70% of the atom's. Gaps are mostly within 1 eV of measurement (Fe₂O₃'s is nearly doubled), γ within about threefold. Some Mott insulators stay metallic. This calculation starts from PBEsol's bands. In our tests its gaps on r²SCAN's and PBEsol's bands differed by up to about 0.8 eV, either way. On r²SCAN's its γ was lower in 9 of 10 metals, typically by 15%, and so further below measurement in 8. On r²SCAN's bands over a third of the high-spin oxides of Mn, Fe and Co didn't settle, and so got no values. On PBEsol's, the fluoride MnF₂'s gap is 2 to 4 eV too narrow. Quantum ESPRESSO gives the bands and U. TRIQS gives the orbitals and lattice sums, and w2dynamics the Monte Carlo, which TRIQS repeats. Our own scripts run the loop, fit the self-energy, and derive gaps, masses and γ."}, "notes": ["Its times may leave out other runs that it had begun."], "structure": {"cell": {"a": 6.229, "c": 15.446}, "sites": [["Ba", "3a", 0.4318, 0, "1/3"], ["Cu", "6c", 0.0684, 0.4218, 0.4221], ["Ge", "3b", 0.2886, 0, "5/6"], ["S", "6c", 0.0461, 0.5306, 0.0528], ["S", "6c", 0.0944, 0.7632, 0.498]], "relaxed_in": "r²SCAN", "starting_structure": "a measured one from the Crystallography Open Database"}, "notes_on_the_results": {"notes": ["In PBEsol without spin, the d shell of Cu has under 0.25 states in the nearest 1.5 eV of the filled bands or of the empty ones. That is this method's cut-off, so it finds no open shell to correlate."], "on_the_method": {"caveats": ["It was published in P3₁, but has P3₁21 within 0.1 Å."]}}, "run_times": {"this_calculation": ["Quantum ESPRESSO, PBEsol ground state with its orbital projections (24 atoms): 40 s on 16 vCPUs (AMD EPYC)."]}}